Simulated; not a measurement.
{"material": "amorphous Si₇₈La₂₂ oxynitride with 16% N", "nominal_atomic_percent": {"La": 8.0, "N": 10.18, "O": 53.45, "Si": 28.36}, "how_its_cells_were_made": "The learned potential PET-MAD-S 1.6 cooled 6 melts of about 99 atoms (starting temperature 3700 to 4300 K) at 81 to 94 K/ps, with its pressure corrected to DFT's, to 45% of their starting temperature, and then to 300 K in a few ps. VASP, in r²SCAN+rVV10 without spin, then relaxed each glass's atoms and volume at 0 K. Springs kept the hot anions from pairing. So fast a quench leaves more disorder than a real glass has, and the composition may really crystallise or unmix.", "cell": "Number 6 of 6. One cell's values scatter about the glass's.", "atoms_in_the_cell": {"La": 8, "N": 10, "O": 53, "Si": 28}, "structure": {"method": "A learned potential's quench, last relaxed in r²SCAN+rVV10 by our DFT code.", "cubic_cell_side_angstrom": 11.127, "positions_angstrom": {"La": [[7.76, 0.49, 3.93], [10.34, 6.26, 0.93], [7.28, 3.91, 1.31], [5.92, 7.31, 3.0], [3.37, 0.38, 10.03], [6.88, 9.44, 7.98], [0.55, 6.8, 4.84], [1.48, 9.38, 1.29]], "N": [[0.87, 10.5, 10.13], [5.34, 2.91, 7.07], [9.39, 9.97, 3.41], [10.43, 0.36, 1.2], [3.81, 7.57, 1.75], [3.93, 6.79, 10.14], [2.59, 6.67, 6.4], [8.93, 7.26, 4.61], [1.55, 6.71, 0.33], [3.69, 2.49, 2.28]], "O": [[0.13, 3.04, 8.18], [9.66, 3.88, 6.25], [2.69, 5.06, 2.31], [6.83, 7.53, 9.0], [7.86, 10.63, 1.39], [0.64, 5.09, 6.7], [7.66, 2.37, 5.79], [10.59, 4.65, 10.38], [7.98, 5.92, 2.34], [4.59, 8.29, 7.18], [3.55, 1.69, 5.67], [7.36, 1.13, 8.09], [3.53, 9.34, 10.87], [4.21, 4.22, 0.24], [0.87, 2.56, 1.92], [7.35, 4.55, 7.23], [5.35, 4.76, 2.5], [2.37, 9.92, 7.98], [4.81, 10.62, 8.13], [3.11, 1.81, 8.35], [8.94, 2.9, 9.35], [7.91, 4.69, 4.54], [0.07, 2.01, 10.46], [8.99, 9.68, 6.0], [7.27, 1.56, 10.8], [4.74, 0.33, 3.59], [6.31, 5.67, 10.89], [0.39, 8.95, 5.35], [2.44, 0.42, 1.3], [10.96, 0.33, 5.82], [1.33, 7.34, 2.76], [1.66, 0.97, 3.77], [9.3, 2.92, 1.58], [7.04, 9.31, 4.3], [10.25, 1.63, 3.64], [6.68, 10.3, 10.1], [6.45, 2.04, 2.61], [1.35, 7.92, 9.15], [5.99, 8.09, 0.37], [3.7, 10.21, 5.7], [9.36, 0.31, 9.71], [5.14, 4.57, 8.96], [10.86, 9.64, 7.81], [4.61, 7.38, 4.69], [2.94, 3.99, 6.87], [5.95, 0.53, 5.88], [2.07, 5.43, 8.91], [10.25, 8.86, 1.06], [5.19, 5.77, 6.62], [8.52, 7.09, 11.01], [5.32, 0.43, 0.98], [10.32, 5.37, 3.35], [0.73, 2.7, 5.55]], "Si": [[10.78, 0.44, 10.59], [6.52, 1.77, 6.82], [6.79, 0.06, 0.26], [4.41, 0.42, 5.19], [10.48, 1.94, 2.0], [4.8, 5.34, 10.32], [3.99, 4.17, 1.9], [5.74, 4.54, 7.47], [9.48, 10.1, 1.75], [2.18, 6.71, 9.91], [3.64, 2.56, 7.07], [5.0, 1.37, 2.33], [8.62, 8.88, 4.49], [4.2, 7.0, 6.17], [10.54, 3.27, 9.64], [2.42, 6.6, 1.79], [10.63, 9.91, 6.22], [2.17, 5.35, 7.28], [3.8, 9.72, 7.26], [7.03, 7.17, 10.54], [8.13, 3.95, 5.94], [1.02, 9.46, 8.8], [0.03, 3.59, 6.69], [0.37, 1.36, 4.7], [2.16, 1.64, 2.32], [4.32, 8.01, 0.2], [8.83, 5.84, 3.74], [8.24, 1.47, 9.47]]}}, "density": {"method": "The volume that VASP's r²SCAN+rVV10 gave after the learned potential's quench.", "known_error": "It was 4% from the measured density (root mean square) in 45 oxide glasses and dense films.", "g_per_cm3": 3.48}, "thermal_conductivity": {"method": "Calculated by the harmonic theory of Allen and Feldman, in r²SCAN+rVV10 without spin, by our plane-wave PAW DFT code. That relaxed the cell's atoms again at its volume, to 0.003 eV/Å, and found its force constants by perturbation theory, at 500 eV and Γ. They were interpolated to 4×4×4 wavevectors, with the long-ranged forces of the Born charges. A mode's diffusivity sums its couplings to the others by the heat flux, and we gave that sum's delta function a Gaussian's standard deviation of 1.4 meV, which is four spacings of the lower half of the modes. The modes have Bose–Einstein statistics, and the structure is frozen at every temperature. Anharmonicity, the long free paths of sound waves, any electrons' heat and a film's interfaces are left out.", "known_error": "It usually reads low, and it failed its check on films. For about 55 bulk oxide glasses at room temperature, it gave a median 0.8 of the measured value, and 0.65 to 1.1 for eight in ten. About a quarter of those were measured as diffusivities, which we multiplied by our own heat capacities. For 19 oxide and nitride films the median was 0.8 too, but that range was 0.5 to 1.6, and it predicted the changes between one laboratory's films no better than assuming none. In–Zn and In–Ga–Zn oxides read 0.45 to 0.75, and no oxide of Hf or Zr could be checked. Other temperatures are nearly unchecked, and the cold values can be much lower still, as Si₃N₄'s was at 100 K.", "at_300_k_w_per_m_k": 0.716, "along_x_y_and_z_at_300_k_w_per_m_k": [0.69, 0.712, 0.744], "by_temperature_w_per_m_k": {"100 K": 0.346, "150 K": 0.485, "200 K": 0.586, "250 K": 0.659, "300 K": 0.716, "400 K": 0.793, "500 K": 0.842, "600 K": 0.874}}, "dielectric_response": {"method": "Perturbation theory in r²SCAN+rVV10 by our DFT code, on a shifted 2×2×2 mesh, with the ions' part from the harmonic modes at Γ. One soft mode can dominate that part in a cell.", "known_error": "These weren't themselves checked against measurements. In 356 oxide cells both constants were a median 2% above those of a method in VASP, whose static constant erred by about 25% against measured oxides. That one was 1.6 to 1.8 times too high for five of nine films with much La or Zr, and only 0.4 to 0.6 of the four highest measured constants, those of Nb₂O₅, SrTa₂O₆, LaLuO₃ and a bismuth borate.", "electronic_dielectric_constant": 2.92, "static_dielectric_constant": 8.22, "mean_born_charges_e": {"La": 3.9, "N": -2.22, "O": -1.88, "Si": 3.24}}, "run_times": ["r²SCAN+rVV10 relaxation, perturbation theory with a field and Allen–Feldman sums in our DFT code (99 atoms): 456 s on 16 vCPUs (AMD EPYC)."]}